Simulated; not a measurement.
{"series": "on Ge(100)-(2×1), with one H on each dimer atom: HfL₄ binds at Ge–H and loses L as HL", "what_changes": "the ligand L", "about": "These values are gathered from the members' own records, and the series may have further members that aren't given here. A pair of members is compared in the methods that have both. The methods disagree on it if two put it in opposite orders, each by more than any stated margin, and it's otherwise too close to tell if one is within that margin. Signs are counted likewise. A percentage is null where the mean size is within the margin. Agreement between methods doesn't show that they're right.", "quantities": [{"quantity": "the barrier from the lowest earlier minimum on the surface to the saddle, in eV", "methods_and_checks": ["Plane-wave PAW DFT on slabs in the DFT code, with no zero-point terms. A learned potential proposed the structures, r²SCAN+rVV10 converged them, and any other method is a single point on those. This sort of step hasn't been checked against measurements. Where 17 of our saddles' energies from the gas were set against experiments, mostly for small molecules on silicon and metals, r²SCAN+rVV10 was off by 0.38 eV on average (70% of their mean size), and too low in 16. On the same structures the error was 0.30 eV (55%) in rev-vdW-DF2, 0.28 eV (51%) in RPBE. RPBE has no dispersion term, so can put a state that dispersion binds, as it does a large adsorbed molecule, far too high. The methods' agreement is therefore also counted without it."], "members": [{"member": "Cl", "r²SCAN+rVV10": 1.49, "HSE06-D3(BJ)": 1.47, "rev-vdW-DF2": 1.4, "RPBE": 1.41, "ωB97M-V": 1.71}, {"member": "NEtMe", "note": "Its own record lists a doubt.", "r²SCAN+rVV10": 0.3, "HSE06-D3(BJ)": 0.37, "rev-vdW-DF2": 0.26, "RPBE": 0.29, "ωB97M-V": 0.58}, {"member": "NMe₂", "r²SCAN+rVV10": 0.27, "HSE06-D3(BJ)": 0.31, "rev-vdW-DF2": 0.22, "RPBE": 0.26, "ωB97M-V": 0.53}], "agreement": {"margin": 0.03, "all methods but RPBE": {"on_each_member's_sign": {"agree": 3, "disagree": 0}, "on_each_pair's_order": {"agree": 2, "disagree": 0, "too_close_to_tell": 1}}, "all methods": {"on_each_member's_sign": {"agree": 3, "disagree": 0}, "on_each_pair's_order": {"agree": 2, "disagree": 0, "too_close_to_tell": 1}}, "HSE06-D3(BJ) against r²SCAN+rVV10": {"on_each_member's_sign": {"agree": 3, "disagree": 0}, "on_each_pair's_order": {"agree": 2, "disagree": 0, "too_close_to_tell": 1}, "mean_difference": 0.03, "mean_absolute_difference_as_percent_of_the_mean_size": 6.3, "mean_absolute_difference_in_changes_between_members_as_percent_of_their_mean_size": 7.4}, "rev-vdW-DF2 against r²SCAN+rVV10": {"on_each_member's_sign": {"agree": 3, "disagree": 0}, "on_each_pair's_order": {"agree": 2, "disagree": 0, "too_close_to_tell": 1}, "mean_difference": -0.06, "mean_absolute_difference_as_percent_of_the_mean_size": 8.7, "mean_absolute_difference_in_changes_between_members_as_percent_of_their_mean_size": 4.1}, "ωB97M-V against r²SCAN+rVV10": {"on_each_member's_sign": {"agree": 3, "disagree": 0}, "on_each_pair's_order": {"agree": 2, "disagree": 0, "too_close_to_tell": 1}, "mean_difference": 0.253, "mean_absolute_difference_as_percent_of_the_mean_size": 36.9, "mean_absolute_difference_in_changes_between_members_as_percent_of_their_mean_size": 4.9}, "RPBE against r²SCAN+rVV10": {"on_each_member's_sign": {"agree": 3, "disagree": 0}, "on_each_pair's_order": {"agree": 2, "disagree": 0, "too_close_to_tell": 1}, "mean_difference": -0.0333, "mean_absolute_difference_as_percent_of_the_mean_size": 4.9, "mean_absolute_difference_in_changes_between_members_as_percent_of_their_mean_size": 5.7}}}, {"quantity": "the largest rise on the whole way from the reactants to the products, any desorption included, in eV", "methods_and_checks": ["Plane-wave PAW DFT on slabs in the DFT code, with no zero-point terms. A learned potential proposed the structures, r²SCAN+rVV10 converged them, and any other method is a single point on those. This sort of step hasn't been checked against measurements. Where 17 of our saddles' energies from the gas were set against experiments, mostly for small molecules on silicon and metals, r²SCAN+rVV10 was off by 0.38 eV on average (70% of their mean size), and too low in 16. On the same structures the error was 0.30 eV (55%) in rev-vdW-DF2, 0.28 eV (51%) in RPBE. RPBE has no dispersion term, so can put a state that dispersion binds, as it does a large adsorbed molecule, far too high. The methods' agreement is therefore also counted without it."], "members": [{"member": "Cl", "r²SCAN+rVV10": 1.71, "HSE06-D3(BJ)": 1.65, "rev-vdW-DF2": 1.54, "RPBE": 1.92, "ωB97M-V": 1.79}, {"member": "NEtMe", "note": "Its own record lists a doubt.", "r²SCAN+rVV10": 0.41, "HSE06-D3(BJ)": 0.37, "rev-vdW-DF2": 0.35, "RPBE": 1.18, "ωB97M-V": 0.58}, {"member": "NMe₂", "r²SCAN+rVV10": 0.4, "HSE06-D3(BJ)": 0.33, "rev-vdW-DF2": 0.34, "RPBE": 0.79, "ωB97M-V": 0.53}], "agreement": {"margin": 0.03, "all methods but RPBE": {"on_each_member's_sign": {"agree": 3, "disagree": 0}, "on_each_pair's_order": {"agree": 2, "disagree": 0, "too_close_to_tell": 1}}, "all methods": {"on_each_member's_sign": {"agree": 3, "disagree": 0}, "on_each_pair's_order": {"agree": 2, "disagree": 0, "too_close_to_tell": 1}}, "HSE06-D3(BJ) against r²SCAN+rVV10": {"on_each_member's_sign": {"agree": 3, "disagree": 0}, "on_each_pair's_order": {"agree": 2, "disagree": 0, "too_close_to_tell": 1}, "mean_difference": -0.0567, "mean_absolute_difference_as_percent_of_the_mean_size": 6.7, "mean_absolute_difference_in_changes_between_members_as_percent_of_their_mean_size": 2.3}, "rev-vdW-DF2 against r²SCAN+rVV10": {"on_each_member's_sign": {"agree": 3, "disagree": 0}, "on_each_pair's_order": {"agree": 2, "disagree": 0, "too_close_to_tell": 1}, "mean_difference": -0.0967, "mean_absolute_difference_as_percent_of_the_mean_size": 11.5, "mean_absolute_difference_in_changes_between_members_as_percent_of_their_mean_size": 8.4}, "ωB97M-V against r²SCAN+rVV10": {"on_each_member's_sign": {"agree": 3, "disagree": 0}, "on_each_pair's_order": {"agree": 2, "disagree": 0, "too_close_to_tell": 1}, "mean_difference": 0.127, "mean_absolute_difference_as_percent_of_the_mean_size": 15.1, "mean_absolute_difference_in_changes_between_members_as_percent_of_their_mean_size": 6.9}, "RPBE against r²SCAN+rVV10": {"on_each_member's_sign": {"agree": 3, "disagree": 0}, "on_each_pair's_order": {"agree": 2, "disagree": 0, "too_close_to_tell": 1}, "mean_difference": 0.457, "mean_absolute_difference_as_percent_of_the_mean_size": 54.4, "mean_absolute_difference_in_changes_between_members_as_percent_of_their_mean_size": 42.7}}}, {"quantity": "the saddle's energy from the gas, in eV", "methods_and_checks": ["Plane-wave PAW DFT on slabs in the DFT code, with no zero-point terms. A learned potential proposed the structures, r²SCAN+rVV10 converged them, and any other method is a single point on those. This sort of step hasn't been checked against measurements. Where 17 of our saddles' energies from the gas were set against experiments, mostly for small molecules on silicon and metals, r²SCAN+rVV10 was off by 0.38 eV on average (70% of their mean size), and too low in 16. On the same structures the error was 0.30 eV (55%) in rev-vdW-DF2, 0.28 eV (51%) in RPBE. RPBE has no dispersion term, so can put a state that dispersion binds, as it does a large adsorbed molecule, far too high. The methods' agreement is therefore also counted without it."], "members": [{"member": "Cl", "r²SCAN+rVV10": 0.93, "HSE06-D3(BJ)": 0.68, "rev-vdW-DF2": 0.94, "RPBE": 1.92, "ωB97M-V": 1.04}, {"member": "NEtMe", "note": "Its own record lists a doubt.", "r²SCAN+rVV10": -0.53, "HSE06-D3(BJ)": -0.66, "rev-vdW-DF2": -0.5, "RPBE": 0.96, "ωB97M-V": -0.42}, {"member": "NMe₂", "r²SCAN+rVV10": -0.42, "HSE06-D3(BJ)": -0.52, "rev-vdW-DF2": -0.39, "RPBE": 0.79, "ωB97M-V": -0.27}], "agreement": {"margin": 0.03, "all methods but RPBE": {"on_each_member's_sign": {"agree": 3, "disagree": 0}, "on_each_pair's_order": {"agree": 3, "disagree": 0}}, "all methods": {"on_each_member's_sign": {"agree": 1, "disagree": 2}, "on_each_pair's_order": {"agree": 2, "disagree": 1}}, "HSE06-D3(BJ) against r²SCAN+rVV10": {"on_each_member's_sign": {"agree": 3, "disagree": 0}, "on_each_pair's_order": {"agree": 3, "disagree": 0}, "mean_difference": -0.16, "mean_absolute_difference_as_percent_of_the_mean_size": 25.5, "mean_absolute_difference_in_changes_between_members_as_percent_of_their_mean_size": 10.3}, "rev-vdW-DF2 against r²SCAN+rVV10": {"on_each_member's_sign": {"agree": 3, "disagree": 0}, "on_each_pair's_order": {"agree": 3, "disagree": 0}, "mean_difference": 0.0233, "mean_absolute_difference_as_percent_of_the_mean_size": 3.7, "mean_absolute_difference_in_changes_between_members_as_percent_of_their_mean_size": 1.4}, "ωB97M-V against r²SCAN+rVV10": {"on_each_member's_sign": {"agree": 3, "disagree": 0}, "on_each_pair's_order": {"agree": 3, "disagree": 0}, "mean_difference": 0.123, "mean_absolute_difference_as_percent_of_the_mean_size": 19.7, "mean_absolute_difference_in_changes_between_members_as_percent_of_their_mean_size": 2.7}, "RPBE against r²SCAN+rVV10": {"on_each_member's_sign": {"agree": 1, "disagree": 2}, "on_each_pair's_order": {"agree": 2, "disagree": 1}, "mean_difference": 1.23, "mean_absolute_difference_as_percent_of_the_mean_size": 196.3, "mean_absolute_difference_in_changes_between_members_as_percent_of_their_mean_size": 34.2}}}, {"quantity": "the adsorption energy, in eV", "methods_and_checks": ["Plane-wave PAW DFT on slabs in the DFT code, with no zero-point terms. A learned potential proposed the structures, r²SCAN+rVV10 converged them, and any other method is a single point on those. This sort of step hasn't been checked against measurements. Where 17 of our saddles' energies from the gas were set against experiments, mostly for small molecules on silicon and metals, r²SCAN+rVV10 was off by 0.38 eV on average (70% of their mean size), and too low in 16. On the same structures the error was 0.30 eV (55%) in rev-vdW-DF2, 0.28 eV (51%) in RPBE. RPBE has no dispersion term, so can put a state that dispersion binds, as it does a large adsorbed molecule, far too high. The methods' agreement is therefore also counted without it."], "members": [{"member": "Cl", "r²SCAN+rVV10": -0.56, "HSE06-D3(BJ)": -0.79, "rev-vdW-DF2": -0.46, "RPBE": 0.52, "ωB97M-V": -0.67}, {"member": "NEtMe", "note": "Its own record lists a doubt.", "r²SCAN+rVV10": -0.84, "HSE06-D3(BJ)": -1.04, "rev-vdW-DF2": -0.76, "RPBE": 0.67, "ωB97M-V": -1.0}, {"member": "NMe₂", "r²SCAN+rVV10": -0.69, "HSE06-D3(BJ)": -0.84, "rev-vdW-DF2": -0.61, "RPBE": 0.53, "ωB97M-V": -0.8}], "agreement": {"margin": 0.03, "all methods but RPBE": {"on_each_member's_sign": {"agree": 3, "disagree": 0}, "on_each_pair's_order": {"agree": 3, "disagree": 0}}, "all methods": {"on_each_member's_sign": {"agree": 0, "disagree": 3}, "on_each_pair's_order": {"agree": 0, "disagree": 2, "too_close_to_tell": 1}}, "HSE06-D3(BJ) against r²SCAN+rVV10": {"on_each_member's_sign": {"agree": 3, "disagree": 0}, "on_each_pair's_order": {"agree": 3, "disagree": 0}, "mean_difference": -0.193, "mean_absolute_difference_as_percent_of_the_mean_size": 27.8, "mean_absolute_difference_in_changes_between_members_as_percent_of_their_mean_size": 28.6}, "rev-vdW-DF2 against r²SCAN+rVV10": {"on_each_member's_sign": {"agree": 3, "disagree": 0}, "on_each_pair's_order": {"agree": 3, "disagree": 0}, "mean_difference": 0.0867, "mean_absolute_difference_as_percent_of_the_mean_size": 12.4, "mean_absolute_difference_in_changes_between_members_as_percent_of_their_mean_size": 7.1}, "ωB97M-V against r²SCAN+rVV10": {"on_each_member's_sign": {"agree": 3, "disagree": 0}, "on_each_pair's_order": {"agree": 3, "disagree": 0}, "mean_difference": -0.127, "mean_absolute_difference_as_percent_of_the_mean_size": 18.2, "mean_absolute_difference_in_changes_between_members_as_percent_of_their_mean_size": 17.9}, "RPBE against r²SCAN+rVV10": {"on_each_member's_sign": {"agree": 0, "disagree": 3}, "on_each_pair's_order": {"agree": 0, "disagree": 2, "too_close_to_tell": 1}, "mean_difference": 1.27, "mean_absolute_difference_as_percent_of_the_mean_size": 182.3, "mean_absolute_difference_in_changes_between_members_as_percent_of_their_mean_size": 153.6}}}, {"quantity": "the reaction energy, in eV", "methods_and_checks": ["Plane-wave PAW DFT on slabs in the DFT code, with no zero-point terms. A learned potential proposed the structures, r²SCAN+rVV10 converged them, and any other method is a single point on those. This sort of step hasn't been checked against measurements. Where 17 of our saddles' energies from the gas were set against experiments, mostly for small molecules on silicon and metals, r²SCAN+rVV10 was off by 0.38 eV on average (70% of their mean size), and too low in 16. On the same structures the error was 0.30 eV (55%) in rev-vdW-DF2, 0.28 eV (51%) in RPBE. RPBE has no dispersion term, so can put a state that dispersion binds, as it does a large adsorbed molecule, far too high. The methods' agreement is therefore also counted without it."], "members": [{"member": "Cl", "r²SCAN+rVV10": 1.15, "HSE06-D3(BJ)": 0.86, "rev-vdW-DF2": 1.08, "RPBE": 1.51, "ωB97M-V": 1.12}, {"member": "NEtMe", "note": "Its own record lists a doubt.", "r²SCAN+rVV10": -0.56, "HSE06-D3(BJ)": -0.85, "rev-vdW-DF2": -0.51, "RPBE": 0.32, "ωB97M-V": -0.64}, {"member": "NMe₂", "r²SCAN+rVV10": -0.49, "HSE06-D3(BJ)": -0.76, "rev-vdW-DF2": -0.45, "RPBE": 0.33, "ωB97M-V": -0.55}], "agreement": {"margin": 0.03, "all methods but RPBE": {"on_each_member's_sign": {"agree": 3, "disagree": 0}, "on_each_pair's_order": {"agree": 3, "disagree": 0}}, "all methods": {"on_each_member's_sign": {"agree": 1, "disagree": 2}, "on_each_pair's_order": {"agree": 2, "disagree": 0, "too_close_to_tell": 1}}, "HSE06-D3(BJ) against r²SCAN+rVV10": {"on_each_member's_sign": {"agree": 3, "disagree": 0}, "on_each_pair's_order": {"agree": 3, "disagree": 0}, "mean_difference": -0.283, "mean_absolute_difference_as_percent_of_the_mean_size": 38.6, "mean_absolute_difference_in_changes_between_members_as_percent_of_their_mean_size": 1.2}, "rev-vdW-DF2 against r²SCAN+rVV10": {"on_each_member's_sign": {"agree": 3, "disagree": 0}, "on_each_pair's_order": {"agree": 3, "disagree": 0}, "mean_difference": 0.00667, "mean_absolute_difference_as_percent_of_the_mean_size": 7.3, "mean_absolute_difference_in_changes_between_members_as_percent_of_their_mean_size": 7.0}, "ωB97M-V against r²SCAN+rVV10": {"on_each_member's_sign": {"agree": 3, "disagree": 0}, "on_each_pair's_order": {"agree": 3, "disagree": 0}, "mean_difference": -0.0567, "mean_absolute_difference_as_percent_of_the_mean_size": 7.7, "mean_absolute_difference_in_changes_between_members_as_percent_of_their_mean_size": 2.9}, "RPBE against r²SCAN+rVV10": {"on_each_member's_sign": {"agree": 1, "disagree": 2}, "on_each_pair's_order": {"agree": 2, "disagree": 0, "too_close_to_tell": 1}, "mean_difference": 0.687, "mean_absolute_difference_as_percent_of_the_mean_size": 93.6, "mean_absolute_difference_in_changes_between_members_as_percent_of_their_mean_size": 30.4}}}]}